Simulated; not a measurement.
{"material": "Cu(111) on LiYF₄(112) (scheelite structure)", "family": "metal films on oxides and halides", "design": {"metal": "Cu(111)", "substrate": "LiYF4(112)"}, "interface": "Cu(111) on LiYF₄(112) (scheelite structure)", "metal_structure": "fcc", "model": "A clean film on a clean face, at 0 K. It is strained to a common cell with at least six of its atoms to a layer, and never to a smaller one or a multiple of that, even where the two lattices match, so it usually meets the face at many different sites. The work of adhesion is the work to part them, or twice the metal's surface energy if that is less. The contact angle follows from it by the Young–Dupré equation.", "method": "r²SCAN+rVV10 with PAW at 450 eV, in the DFT code. The learned potential PET-MAD searched for the face's reconstruction and the film's placing, and DFT relaxed the lowest that it found, with the ceramic's lower half held and the film's outer layers rigid. There is no dipole correction. Each material's crystal and surface energy, and an insulator's band edges, were calculated once beforehand, and aren't among this design's timed runs.", "check_against_measurements": {"summary": "The work of adhesion was compared with published wetting, mostly read at second hand (Harding 1970, Ogino 1973, Li 1992, Gladkikh 2015, and others). Nearly all is of liquid drops, whose works were divided by 0.78, the median ratio of the liquids' measured tensions to the calculated surface energies. On 46 pairs, changes were 0.73 J/m² off, against 0.84 for predicting none, but changes of substrate alone were no better than predicting none, and Fe, Co and Ni on silica came out about 1 J/m² too low. So the least change is supported only for a change of metal. A single contact angle, fitted to all pairs, does better, at 0.60. Pairs that reacted in the laboratory were left out, though some are allowed here, such as Ti on MgO. The angle was not scored, and the height and the barrier are unchecked. Three pairs that were found later, on Y₂O₃ and BaTiO₃, were missed by 0.4 to 0.6 J/m², and leave those figures nearly as they are. Only 16 of the listed crystals were compared, so the rest are unchecked, as are films of Sb, Bi and compounds.", "properties": {"work of adhesion": {"bar": "missed, with an error in a change of 0.73 J/m² where at most 0.45 was allowed, and 73% of signs right where 80% were needed", "least_change_taken_as_resolved": "0.8 J/m²"}}, "failed": {"a work of adhesion's change between two substrates": "an error in a change of 0.68 J/m², against a bar of 0.45 and 0.60 for predicting no change"}}, "work_of_adhesion_J_per_m2": 0.44, "work_to_part_J_per_m2": 0.44, "work_to_part_before_sides_relax_J_per_m2": 0.51, "work_to_part_by_PET_MAD_J_per_m2": 0.29, "given_back_as_sides_relax_J_per_m2": {"film": 0.01, "ceramic": 0.06}, "contact_angle_degrees": 140, "metal_surface_energy_J_per_m2": 1.85, "ceramic_surface_energy_mean_of_both_faces_J_per_m2": 0.75, "first_layer_above_highest_ceramic_atom_angstrom": 2.14, "first_layer_to_nearest_ceramic_atom": {"Cu–F": {"least_angstrom": 2.17, "mean_angstrom": 2.88, "film_atoms": 17, "film_atoms_near_the_least": 4, "near_means_within_angstrom": 0.35}, "Cu–Li": {"least_angstrom": 3.29, "mean_angstrom": 3.84, "film_atoms": 17, "film_atoms_near_the_least": 5, "near_means_within_angstrom": 0.35}, "Cu–Y": {"least_angstrom": 3.37, "mean_angstrom": 3.9, "film_atoms": 17, "film_atoms_near_the_least": 7, "near_means_within_angstrom": 0.35}}, "in_the_top_angstrom_of_a_cell_of_the_bare_face": "4 F", "area_angstrom2": 93.8, "film_principal_strains": [0.0405, -0.0337], "angle_as_laid_between_film_shortest_in_plane_bond_and_face_shortest_repeat_degrees": 20.5, "k_mesh": [4, 2, 1], "electron_barrier_with_HSE06_edges_eV": 4.21, "ceramic_HSE06_gap_on_its_mesh_eV": 10.41, "barrier_range_over_the_middle_atoms_eV": 0.57, "barrier_definition": "The bulk's HSE06 conduction edge, lined up on the electrostatic potential at the slab's middle atoms, less the slab's r²SCAN+rVV10 Fermi level. The range is the span of those atoms' line-ups. That span is between single sites of a thin, relaxed slab, and isn't the mean's error. In 173 test designs the innermost atoms alone moved the mean by at most about 0.25 eV.", "bulk_HSE06_and_r2SCAN_edges_seconds_on_16_CPUs": 134, "crystals": ["LiYF₄ is indexed in I41/a, with a = 5.135 Å, c = 10.692 Å, as DFT relaxed it. It started from the Crystallography Open Database's entry 2001129, which PET-MAD relaxed first."], "structure_relaxed_by_PET_MAD": {"cell_angstrom": [[0.0, 6.462, 0.0], [-14.523, 0.0, 0.0], [0.0, 0.0, 27.602]], "elements": ["F", "F", "F", "F", "F", "F", "F", "F", "Li", "Li", "Li", "Li", "Y", "Y", "Y", "Y", "F", "F", "F", "F", "F", "F", "F", "F", "F", "F", "F", "F", "F", "F", "F", "F", "Li", "Li", "Li", "Li", "Y", "Y", "Y", "Y", "F", "F", "F", "F", "F", "F", "F", "F", "F", "F", "F", "F", "F", "F", "F", "F", "Li", "Li", "Li", "Li", "Y", "Y", "Y", "Y", "F", "F", "F", "F", "F", "F", "F", "F", "Cu", "Cu", "Cu", "Cu", "Cu", "Cu", "Cu", "Cu", "Cu", "Cu", "Cu", "Cu", "Cu", "Cu", "Cu", "Cu", "Cu", "Cu", "Cu", "Cu", "Cu", "Cu", "Cu", "Cu", "Cu", "Cu", "Cu", "Cu", "Cu", "Cu", "Cu", "Cu", "Cu", "Cu", "Cu", "Cu", "Cu", "Cu", "Cu", "Cu", "Cu", "Cu", "Cu", "Cu", "Cu", "Cu", "Cu", "Cu", "Cu", "Cu", "Cu", "Cu", "Cu", "Cu", "Cu", "Cu", "Cu", "Cu", "Cu", "Cu", "Cu", "Cu", "Cu", "Cu", "Cu", "Cu", "Cu", "Cu"], "positions_angstrom": [[-1.198, 0.809, 5.5], [-8.459, 0.809, 5.5], [-5.635, 1.029, 5.938], [-12.896, 1.029, 5.938], [-3.721, 5.167, 5.834], [-10.982, 5.167, 5.834], [-7.106, 4.51, 6.214], [-14.367, 4.51, 6.214], [-5.363, 5.692, 6.499], [-12.624, 5.692, 6.499], [-3.734, 2.269, 6.659], [-10.995, 2.269, 6.659], [-1.832, 5.529, 6.69], [-9.093, 5.529, 6.69], [-14.495, 2.245, 6.705], [-7.234, 2.245, 6.705], [-2.033, 3.228, 6.669], [-9.295, 3.228, 6.669], [-5.236, 2.961, 7.533], [-12.498, 2.961, 7.533], [-3.098, 0.779, 7.56], [-10.359, 0.779, 7.56], [-0.351, 0.409, 7.892], [-7.612, 0.409, 7.892], [-5.026, 5.452, 8.483], [-12.287, 5.452, 8.483], [-2.23, 5.169, 8.842], [-9.491, 5.169, 8.842], [-0.229, 3.07, 8.804], [-7.491, 3.07, 8.804], [-3.422, 2.619, 9.544], [-10.683, 2.619, 9.544], [-1.815, 3.574, 9.684], [-9.077, 3.574, 9.684], [0.0, 0.343, 9.683], [-7.261, 0.343, 9.683], [-5.446, 3.574, 9.684], [-12.707, 3.574, 9.684], [-3.631, 0.343, 9.683], [-10.892, 0.343, 9.683], [-5.657, 1.304, 9.868], [-12.917, 1.301, 9.838], [-1.601, 0.797, 10.614], [-8.877, 0.8, 10.614], [-6.851, 5.198, 10.531], [-14.131, 5.191, 10.528], [-4.062, 4.957, 10.911], [-11.341, 4.949, 10.919], [-1.442, 3.404, 11.524], [-8.675, 3.411, 11.508], [-5.904, 3.163, 11.865], [-13.201, 3.137, 11.82], [-3.849, 1.061, 11.911], [-11.145, 0.983, 11.908], [-7.083, 0.649, 12.668], [-14.283, 0.592, 12.695], [-5.466, 1.552, 12.669], [-12.675, 1.63, 12.748], [-3.683, 4.708, 12.799], [-10.964, 4.723, 12.801], [-1.836, 1.556, 12.731], [-9.153, 1.589, 12.728], [-14.519, 4.8, 12.647], [-7.252, 4.833, 12.657], [-2.013, 5.747, 12.989], [-9.282, 5.76, 13.026], [-5.33, 5.232, 13.571], [-12.63, 5.039, 13.691], [-3.169, 3.064, 13.639], [-10.609, 3.017, 13.489], [-0.398, 2.948, 13.822], [-7.797, 3.057, 13.872], [-6.205, 5.697, 15.909], [-5.379, 9.868, 16.024], [-4.519, 7.602, 15.984], [-8.774, 6.093, 15.889], [-7.932, 10.252, 15.958], [-7.075, 7.952, 15.979], [-11.323, 6.492, 15.968], [-10.478, 4.178, 15.978], [-9.665, 8.331, 16.02], [-13.943, 6.866, 15.979], [-13.015, 4.61, 15.885], [-12.213, 8.738, 16.012], [-16.503, 7.23, 15.982], [-15.625, 4.997, 16.002], [-14.776, 9.152, 15.921], [-18.179, 5.349, 16.012], [-17.376, 9.515, 15.851], [-5.877, 7.144, 18.004], [-5.031, 4.868, 18.008], [-4.144, 9.054, 17.996], [-8.441, 7.527, 18.013], [-7.58, 5.246, 17.959], [-6.74, 9.423, 18.017], [-11.019, 7.915, 18.037], [-10.138, 5.636, 17.985], [-9.292, 9.816, 18.008], [-13.59, 8.305, 18.002], [-12.713, 6.019, 17.99], [-11.864, 10.21, 17.988], [-16.129, 8.694, 17.963], [-15.278, 6.402, 18.03], [-14.398, 4.124, 17.963], [-17.839, 6.769, 18.029], [-16.987, 4.478, 17.992], [-5.528, 8.601, 20.046], [-4.674, 6.32, 20.046], [-3.819, 4.039, 20.046], [-8.091, 8.981, 20.046], [-7.236, 6.7, 20.046], [-6.382, 4.419, 20.046], [-10.654, 9.361, 20.046], [-9.799, 7.08, 20.046], [-8.945, 4.799, 20.046], [-13.216, 9.741, 20.046], [-12.362, 7.46, 20.046], [-11.508, 5.18, 20.046], [-15.779, 10.121, 20.046], [-14.925, 7.84, 20.046], [-14.071, 5.56, 20.046], [-17.488, 8.221, 20.046], [-16.633, 5.94, 20.046], [-6.097, 5.813, 22.102], [-5.243, 9.995, 22.102], [-4.389, 7.714, 22.102], [-8.66, 6.193, 22.102], [-7.806, 10.375, 22.102], [-6.952, 8.094, 22.102], [-11.223, 6.573, 22.102], [-10.369, 4.292, 22.102], [-9.514, 8.474, 22.102], [-13.786, 6.954, 22.102], [-12.932, 4.673, 22.102], [-12.077, 8.854, 22.102], [-16.349, 7.334, 22.102], [-15.494, 5.053, 22.102], [-14.64, 9.234, 22.102], [-18.057, 5.433, 22.102], [-17.203, 9.614, 22.102]]}, "structure_relaxed_by_DFT": {"cell_angstrom": [[0.0, 6.462, 0.0], [-14.523, 0.0, 0.0], [0.0, 0.0, 27.602]], "elements": ["F", "F", "F", "F", "F", "F", "F", "F", "Li", "Li", "Li", "Li", "Y", "Y", "Y", "Y", "F", "F", "F", "F", "F", "F", "F", "F", "F", "F", "F", "F", "F", "F", "F", "F", "Li", "Li", "Li", "Li", "Y", "Y", "Y", "Y", "F", "F", "F", "F", "F", "F", "F", "F", "F", "F", "F", "F", "F", "F", "F", "F", "Li", "Li", "Li", "Li", "Y", "Y", "Y", "Y", "F", "F", "F", "F", "F", "F", "F", "F", "Cu", "Cu", "Cu", "Cu", "Cu", "Cu", "Cu", "Cu", "Cu", "Cu", "Cu", "Cu", "Cu", "Cu", "Cu", "Cu", "Cu", "Cu", "Cu", "Cu", "Cu", "Cu", "Cu", "Cu", "Cu", "Cu", "Cu", "Cu", "Cu", "Cu", "Cu", "Cu", "Cu", "Cu", "Cu", "Cu", "Cu", "Cu", "Cu", "Cu", "Cu", "Cu", "Cu", "Cu", "Cu", "Cu", "Cu", "Cu", "Cu", "Cu", "Cu", "Cu", "Cu", "Cu", "Cu", "Cu", "Cu", "Cu", "Cu", "Cu", "Cu", "Cu", "Cu", "Cu", "Cu", "Cu", "Cu", "Cu"], "positions_angstrom": [[-1.198, 0.809, 5.5], [-8.459, 0.809, 5.5], [-5.635, 1.029, 5.938], [-12.896, 1.029, 5.938], [-3.721, 5.167, 5.834], [-10.982, 5.167, 5.834], [-7.106, 4.51, 6.214], [-14.367, 4.51, 6.214], [-5.363, 5.692, 6.499], [-12.624, 5.692, 6.499], [-3.734, 2.269, 6.659], [-10.995, 2.269, 6.659], [-1.832, 5.529, 6.69], [-9.093, 5.529, 6.69], [-14.495, 2.245, 6.705], [-7.234, 2.245, 6.705], [-2.033, 3.228, 6.669], [-9.295, 3.228, 6.669], [-5.236, 2.961, 7.533], [-12.498, 2.961, 7.533], [-3.098, 0.779, 7.56], [-10.359, 0.779, 7.56], [-0.351, 0.409, 7.892], [-7.612, 0.409, 7.892], [-5.026, 5.452, 8.483], [-12.287, 5.452, 8.483], [-2.23, 5.169, 8.842], [-9.491, 5.169, 8.842], [-0.229, 3.07, 8.804], [-7.491, 3.07, 8.804], [-3.422, 2.619, 9.544], [-10.683, 2.619, 9.544], [-1.815, 3.574, 9.684], [-9.077, 3.574, 9.684], [0.0, 0.343, 9.683], [-7.261, 0.343, 9.683], [-5.446, 3.574, 9.684], [-12.707, 3.574, 9.684], [-3.631, 0.343, 9.683], [-10.892, 0.343, 9.683], [-5.656, 1.306, 9.823], [-12.916, 1.305, 9.797], [-1.604, 0.81, 10.57], [-8.88, 0.819, 10.568], [-6.847, 5.198, 10.508], [-14.121, 5.192, 10.508], [-4.044, 4.944, 10.874], [-11.328, 4.943, 10.886], [-1.419, 3.401, 11.487], [-8.661, 3.415, 11.471], [-5.905, 3.151, 11.837], [-13.194, 3.138, 11.796], [-3.855, 1.044, 11.866], [-11.154, 0.969, 11.869], [-7.096, 0.662, 12.61], [-14.291, 0.608, 12.633], [-5.456, 1.544, 12.675], [-12.669, 1.642, 12.737], [-3.671, 4.707, 12.772], [-10.959, 4.735, 12.78], [-1.839, 1.567, 12.71], [-9.158, 1.604, 12.699], [-14.511, 4.808, 12.642], [-7.247, 4.841, 12.649], [-2.009, 5.753, 12.925], [-9.281, 5.77, 12.951], [-5.311, 5.286, 13.444], [-12.616, 5.099, 13.603], [-3.202, 3.043, 13.555], [-10.641, 3.012, 13.402], [-0.409, 2.957, 13.793], [-7.812, 3.064, 13.83], [-6.218, 5.685, 15.941], [-5.376, 9.862, 16.013], [-4.522, 7.589, 15.99], [-8.779, 6.075, 15.93], [-7.934, 10.248, 15.971], [-7.08, 7.94, 15.989], [-11.327, 6.468, 15.972], [-10.484, 4.162, 15.982], [-9.661, 8.319, 16.026], [-13.942, 6.844, 15.985], [-13.029, 4.584, 15.924], [-12.205, 8.724, 16.005], [-16.495, 7.214, 15.996], [-15.63, 4.974, 16.008], [-14.768, 9.136, 15.936], [-18.181, 5.332, 16.002], [-17.363, 9.499, 15.89], [-5.875, 7.146, 18.009], [-5.028, 4.868, 18.005], [-4.154, 9.054, 18.002], [-8.439, 7.524, 18.019], [-7.583, 5.243, 17.981], [-6.738, 9.422, 18.01], [-11.016, 7.912, 18.034], [-10.144, 5.629, 17.995], [-9.291, 9.808, 18.005], [-13.584, 8.299, 17.999], [-12.71, 6.018, 17.995], [-11.861, 10.202, 17.992], [-16.129, 8.687, 17.973], [-15.278, 6.397, 18.03], [-14.405, 4.118, 17.977], [-17.84, 6.769, 18.026], [-16.989, 4.48, 17.996], [-5.526, 8.613, 20.041], [-4.672, 6.332, 20.041], [-3.818, 4.051, 20.041], [-8.089, 8.993, 20.041], [-7.235, 6.712, 20.041], [-6.381, 4.431, 20.041], [-10.652, 9.373, 20.041], [-9.798, 7.092, 20.041], [-8.943, 4.812, 20.041], [-13.215, 9.753, 20.041], [-12.36, 7.472, 20.041], [-11.506, 5.192, 20.041], [-15.778, 10.133, 20.041], [-14.923, 7.853, 20.041], [-14.069, 5.572, 20.041], [-17.486, 8.233, 20.041], [-16.632, 5.952, 20.041], [-6.096, 5.825, 22.097], [-5.242, 10.007, 22.097], [-4.387, 7.726, 22.097], [-8.659, 6.205, 22.097], [-7.804, 10.387, 22.097], [-6.95, 8.106, 22.097], [-11.221, 6.585, 22.097], [-10.367, 4.305, 22.097], [-9.513, 8.486, 22.097], [-13.784, 6.966, 22.097], [-12.93, 4.685, 22.097], [-12.076, 8.866, 22.097], [-16.347, 7.346, 22.097], [-15.493, 5.065, 22.097], [-14.638, 9.246, 22.097], [-18.056, 5.445, 22.097], [-17.201, 9.626, 22.097]]}, "run_times": ["search of a film's placings with PET-MAD (140 atoms): 99 s on 16 vCPUs (AMD EPYC).", "r²SCAN+rVV10 relaxation of a slab, 5 runs (68 to 140 atoms): 42 to 390 s each on 16 vCPUs (AMD EPYC, Intel Xeon).", "r²SCAN+rVV10 levels of a slab (140 atoms): 124 s on 16 vCPUs (Intel Xeon)."]}